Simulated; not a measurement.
{"formula": "Y3Ga", "space_group": "Immm", "property": "orbital make-up of the electronic states", "method": {"name": "r²SCAN, with Löwdin's projections of the states", "program": "our DFT code", "known_error": "In our tests on 61 crystals, our DFT code and VASP agreed within 0.05 eV on a centre and 1 point on a share nine times in ten, but another choice of orbitals often changes a share by 10 to 60% of itself, and typically moves a centre by 0.1 eV, or by 0.3 for an early metal's d and 0.7 for a metal's p."}, "notes": ["Our DFT code projects the states on free atoms' orbitals, made orthogonal by Löwdin's method, and our own script averages over energy, so counts and shares are approximate.", "A shell's centre is the mean energy of the middle 80% of its filled states, over all its element's atoms, and its marks are the means around their 10% and 90% points. Its count includes its share of the bonds, so a formally empty shell has one too.", "Energies are from the Fermi level, and states are counted down to −17 eV. A shell may have gaps between its marks, so its centre is a mean and needn't be a level. Weight in a distant band can pull a mark far out, and the centre too.", "Densities of states are of both spins, and are converged to about 5%, except beside narrow peaks and in dips. Those at the Fermi level are averaged over about 0.1 eV, so beside a steep edge they take in its tail.", "The rest of the states lies in shells that aren't named, such as most elements' outer s, or in no orbital, as between the atoms. Most metals' empty p shells aren't projected on, so their neighbours' counts and shares take in part of that weight.", "The d shell of Y is wide enough to take in part of the neighbours' states, so its weight in the filled states and at the Fermi level can be too high."], "structure": {"cell": {"a": 3.75, "b": 5.214, "c": 11.399}, "sites": [["Y", "2a", 0, 0, 0], ["Y", "4j", 0.5, 0, 0.2911], ["Ga", "2c", 0.5, 0.5, 0]], "relaxed_in": "r²SCAN", "starting_structure": "a calculated one from the Alexandria database"}, "values": {"filled_shells": {"Y 4d": {"electrons_per_atom": 2.0, "centre_eV": -1.19, "lower_mark_eV": -3.6, "upper_mark_eV": -0.2}, "Ga 4s": {"electrons_per_atom": 1.2, "centre_eV": -6.29, "lower_mark_eV": -7.0, "upper_mark_eV": -4.1}, "Ga 4p": {"electrons_per_atom": 2.4, "centre_eV": -1.83, "lower_mark_eV": -3.2, "upper_mark_eV": -0.5}}, "states_at_the_fermi_level_per_eV_per_atom": 0.83, "mean_states_per_eV_per_atom_in_ranges_from_the_fermi_level": {"−1.5 to 0 eV": 0.93, "−0.3 to 0 eV": 0.79, "0 to 0.3 eV": 0.87, "0 to 1.5 eV": 1.02}, "shares_at_the_fermi_level_percent": {"Y 4d": 81, "Ga 4p": 11, "the rest": 8}, "states_at_the_fermi_level_per_eV_per_atom_of_its_element": {"Y 4d": 0.89, "Ga 4s": 0.005, "Ga 4p": 0.35}}, "ground_state": {"method": "r²SCAN", "program": "our DFT code", "energy_above_hull_meV_per_atom": 77, "magnetic_order": "none"}, "notes_on_the_results": {"notes": ["Within 1.5 eV of the Fermi level the density of states, per eV and atom and averaged over about 0.1 eV, is highest (2.00) at +1.45 eV. Within 1.5 eV of the Fermi level it is lowest (0.58) at +0.50 eV."]}, "run_times": {"this_property": ["Our DFT code, r²SCAN single point with density of states (4 atoms, 10×10×10 k-mesh, 18×18×18 k-mesh for the density of states): 19 s on 16 vCPUs (AMD EPYC)."]}}